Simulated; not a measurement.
{"formula": "InTe", "space_group": "R3m", "property": "point defect", "of": {"defect": "O on Te's site", "site": ["Te", "3a", 0, 0, 0.2816]}, "method": {"name": "HSE06 supercell at one k-point, with the atoms held where r²SCAN+rVV10 left them after a search in PBEsol, and corrected for its size", "program": "VASP 6.6.1, with our DFT code for the band gap and the permittivities, and pydefect 0.10.1 for the correction"}, "notes": ["Charges from +2 to −2 were calculated, in a supercell of 48 atoms whose images lie 12.6 Å apart. There, at one mean-value k-point, away from Γ, VASP relaxed 16 defect structures with PBEsol, and then, with r²SCAN+rVV10, the best at each charge that the defect held. A relaxation stops, often at its first step in the second functional, once it is predicted to gain under 4 meV more in the first or 8 meV in the second, and that gain is counted. One that runs out of steps may have up to 50 meV left. The size correction (after Kumagai and Oba) uses a static permittivity of 8.7 to 11.7 by axis. Of two sites it is on the one that is lowest at a charge of 0, by 0.00 eV in PBEsol. Its other charges were started only there, and on another site its levels may differ.", "An electron that might trap itself beside it wasn't sought. Only the nearest neighbours are listed, so longer bonds may be left out.", "The remaining notes are on the crystal's structure and ground state.", "Without spin–orbit coupling, a narrow gap in r²SCAN+rVV10 of a compound of Sb, Te, Hg or Tl can be too wide as well as too narrow."], "structure": {"cell": {"a": 4.312, "c": 26.659}, "sites": [["In", "3a", 0, 0, 0], ["In", "3a", 0, 0, 0.1042], ["Te", "3a", 0, 0, 0.2816], ["Te", "3a", 0, 0, 0.4894]], "relaxed_in": "r²SCAN+rVV10", "starting_structure": "a calculated one from the Open Quantum Materials Database"}, "values": {"host_band_gap_eV": 1.02, "stable_charges": [0], "transition_levels": []}, "ground_state": {"method": "r²SCAN+rVV10", "program": "our DFT code", "energy_above_hull_meV_per_atom": 0, "magnetic_order": "none"}, "notes_on_the_results": {"notes": ["VASP then ran HSE06 on three of the defect's structures and on the perfect cell, with the atoms held. Those are the states that were stable in r²SCAN or might become so, and the hybrid hasn't tested any other charge. The valence-band top is the perfect cell's highest level, moved by r²SCAN's step from its k-point to the true top, and the gap of 1.0 eV is HSE06's by our DFT code. These values leave out spin–orbit coupling, which narrows the ground state's gap by 0.10 eV.", "The defect is neutral at every Fermi level, with no level found in the gap. No positive state was found to be stable in the gap. No negative state was found to be stable in the gap (though the crossing (0/−1) lies only 0.11 eV inside the conduction band).", "Counting from the valence-band top, the study from r²SCAN+rVV10's energies, in the same gap, has no level in the gap.", "At a charge of 0, it has 3 In at 2.18 Å, where Te had 3 In at 2.85 Å, and lies 0.9 Å off the site."], "on_the_method": {"known_error": "This sort of defect wasn't checked systematically, but donors' levels deeper than 0.1 eV were 0.3 eV from measured ones on average, and anion vacancies' 0.5 eV."}}, "run_times": {"this_property": ["Our DFT code, r²SCAN single point, 2 runs (4 atoms): 6 s (81 k-points) and 9 s (338 k-points) on 4 vCPUs (AMD EPYC).", "Our DFT code, r²SCAN single point with band energies, 2 runs (4 atoms, 196 k-points): 8 s (bands at 9 k-points) and 13 s (bands at 88 k-points) on 4 vCPUs (AMD EPYC).", "Our DFT code, HSE06 single point with band energies (4 atoms, 100 k-points, bands at 2 k-points): 32 s on 16 vCPUs (AMD EPYC).", "Our DFT code, r²SCAN single point with band energies (4 atoms, 196 k-points, bands at 4 k-points): 9 s on 4 vCPUs (Intel Xeon).", "Our DFT code, r²SCAN DFPT Γ-point phonons, permittivity and Born charges with their ground state (4 atoms, 338 k-points, further k-points of its own for the field's response): 52 s on 16 vCPUs (AMD EPYC).", "pydefect, finite-size charge corrections, 16 runs: 2 to 3 s each on 4 vCPUs (AMD EPYC), summing to 42 s.", "Its runs, timed or not, include those on the perfect crystal, and the semilocal search for the defect's structures."]}}